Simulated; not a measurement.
{"formula": "C4H7ClN2Na2O4S", "space_group": "Imma", "property": "spin–orbit splittings at the band edges", "method": {"name": "r²SCAN with spin–orbit coupling", "program": "dft", "known_error": "In our tests on 11 semiconductors with no atom heavier than tellurium, r²SCAN's split-off energies were typically 5% under the measured ones (in Carrier and Wei, arXiv:cond-mat/0403409), while its gaps are usually too narrow, and its spin splittings have had only one test against measurement (Sakano et al., arXiv:1205.3005)."}, "notes": ["The bands, and so the gap, were made self-consistent with spin–orbit coupling, with no atom moved.", "The crystal has an inversion, which with time reversal keeps every level twofold, so no band's spins are split.", "Coordinates of k are in the reciprocal axes of the conventional cell.", "The remaining notes are on the crystal's structure and ground state.", "The gap in r²SCAN+rVV10 is typically 20 to 30% too narrow, by our tests."], "values": {"r²SCAN_gap_without_the_coupling_eV": 3.15, "r²SCAN_gap_with_the_coupling_eV": 3.15, "valence_top_at": "near k = (0, 0.67, 0)", "conduction_bottom_at": "near k = (0, 0.67, 0)", "valence_spin_splitting_meV": 0, "valence_spin_splitting_coefficient_α_eV_Å": 0, "conduction_spin_splitting_meV": 0, "conduction_spin_splitting_coefficient_α_eV_Å": 0}, "structure": {"cell": {"a": 6.419, "b": 16.696, "c": 8.745}, "sites": [["Na", "8g", 0.25, 0.0061, 0.25], ["C", "4e", 0, 0.25, 0.0371], ["C", "4e", 0, 0.25, 0.3585], ["C", "8h", 0, 0.1773, 0.279], ["O", "8h", 0, 0.0812, 0.6475], ["O", "8h", 0, 0.1078, 0.3363], ["N", "8h", 0, 0.1816, 0.1198], ["H", "4e", 0, 0.25, 0.4821], ["H", "8h", 0, 0.0964, 0.539], ["H", "8h", 0, 0.1307, 0.7064], ["H", "8h", 0, 0.1284, 0.0616], ["S", "4e", 0, 0.25, 0.8459], ["Cl", "4a", 0, 0, 0]], "relaxed_in": "r²SCAN+rVV10", "starting_structure": "a measured one from the Crystallography Open Database"}, "ground_state": {"method": "r²SCAN+rVV10", "program": "dft", "energy_above_hull_meV_per_atom": 73, "magnetic_order": "none"}, "notes_on_the_results": {"notes": ["Without the coupling, neither edge is a threefold level that lies clear of the other bands, so no split-off energy is given."]}, "run_times": {"this_property": ["r²SCAN single point (42 atoms, 24 k-points): 13 s on 4 vCPUs (AMD EPYC).", "r²SCAN single point (42 atoms, 96 k-points): 10 s on 16 vCPUs (AMD EPYC).", "r²SCAN single point with band energies (42 atoms, 24 k-points, bands at 46 k-points): 16 s on 16 vCPUs (AMD EPYC).", "r²SCAN single point with band energies (42 atoms, 24 k-points, bands at 4 k-points): 13 s on 4 vCPUs (AMD EPYC).", "r²SCAN+SOC single point with band energies (42 atoms, 24 k-points, with a search for the band edges over many further k-points): 29 s on 16 vCPUs (AMD EPYC).", "Together these used 16 vCPU-minutes."]}}